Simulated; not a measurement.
{"formula": "Zr3Rh2", "space_group": "P4/mmm", "property": "orbital make-up of the electronic states", "method": {"name": "r²SCAN, with Löwdin's projections of the states", "program": "our DFT code", "known_error": "In our tests on 61 crystals, our DFT code and VASP agreed within 0.05 eV on a centre and 1 point on a share nine times in ten, but another choice of orbitals often changes a share by 10 to 60% of itself, and typically moves a centre by 0.1 eV, or by 0.3 for an early metal's d and 0.7 for a metal's p."}, "notes": ["Our DFT code projects the states on free atoms' orbitals, made orthogonal by Löwdin's method, and our own script averages over energy, so counts and shares are approximate.", "A shell's centre is the mean energy of the middle 80% of its filled states, over all its element's atoms, and its marks are the means around their 10% and 90% points. Its count includes its share of the bonds, so a formally empty shell has one too.", "Energies are from the Fermi level, and states are counted down to −12 eV, or −17 for Zr 4d. A shell may have gaps between its marks, so its centre is a mean and needn't be a level. Weight in a distant band can pull a mark far out, and the centre too.", "Densities of states are of both spins, and are converged to about 5%, except beside narrow peaks and in dips. Those at the Fermi level are averaged over about 0.1 eV, so beside a steep edge they take in its tail.", "The rest of the states lies in shells that aren't named, such as most elements' outer s, or in no orbital, as between the atoms. Most metals' empty p shells aren't projected on, so their neighbours' counts and shares take in part of that weight."], "values": {"filled_shells": {"Zr 4d": {"electrons_per_atom": 3.0, "centre_eV": -2.32, "lower_mark_eV": -4.5, "upper_mark_eV": -0.4}, "Rh 4d": {"electrons_per_atom": 8.3, "centre_eV": -3.21, "lower_mark_eV": -4.5, "upper_mark_eV": -1.6}}, "states_at_the_fermi_level_per_eV_per_atom": 0.76, "mean_states_per_eV_per_atom_in_ranges_from_the_fermi_level": {"−1.5 to 0 eV": 0.71, "−0.3 to 0 eV": 0.74, "0 to 0.3 eV": 0.85, "0 to 1.5 eV": 1.21}, "shares_at_the_fermi_level_percent": {"Zr 4d": 60, "Rh 4d": 26, "the rest": 13}, "states_at_the_fermi_level_per_eV_per_atom_of_its_element": {"Zr 4d": 0.77, "Rh 4d": 0.5}}, "structure": {"cell": {"a": 3.329, "c": 16.867}, "sites": [["Zr", "1a", 0, 0, 0], ["Zr", "1d", 0.5, 0.5, 0.5], ["Zr", "2g", 0, 0, 0.1891], ["Zr", "2g", 0, 0, 0.3783], ["Rh", "2h", 0.5, 0.5, 0.0944], ["Rh", "2h", 0.5, 0.5, 0.2804]], "relaxed_in": "r²SCAN", "starting_structure": "a calculated one from the Alexandria database"}, "ground_state": {"method": "r²SCAN", "program": "our DFT code", "energy_above_hull_meV_per_atom": 47, "magnetic_order": "none"}, "notes_on_the_results": {"notes": ["Within 1.5 eV of the Fermi level the density of states, per eV and atom and averaged over about 0.1 eV, is highest (1.52) at +1.40 eV. Within 1.5 eV of the Fermi level it is lowest (0.52) at −1.05 eV."]}, "run_times": {"this_property": ["Our DFT code, r²SCAN single point with density of states (10 atoms, 363 k-points, 1,600-point k-mesh for the density of states): 20 s on 16 vCPUs (AMD EPYC)."]}}